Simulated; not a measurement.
{"formula": "K2ZnCl4", "space_group": "Pna2_1", "property": "surface energy and band edges", "of": {"face": "(0 1 0)", "termination": "K, with 2 Cl at 0.31 Å beneath it as cut"}, "method": {"name": "r²SCAN+rVV10 on a slab, with HSE06 for the band edges that are marked so", "program": "dft", "known_error": "In our tests on ten faces, ionisation energies were on average 0.4 eV off in HSE06 and 0.8 in r²SCAN, and up to 1.1 and 1.7 too low (MgO), and seven faces' affinities 0.3 and 0.4 eV off on average, and up to 0.9 and 1.2; the surface energy is untested."}, "notes": ["The cut breaks 9.7 K–Cl (3.17 to 3.21 Å) bonds per nm², for the two new faces together.", "The slab is bare and stoichiometric. A learned potential (PET-OMat) chose its cut and starting positions, from which r²SCAN+rVV10 relaxed it, with its middle held. A reconstruction may have been missed.", "The remaining notes are on the crystal's structure and ground state.", "The gap of a halide in r²SCAN+rVV10 is typically 25 to 35% too narrow, by our tests."], "structure": {"cell": {"a": 8.83, "b": 12.405, "c": 7.012}, "sites": [["K", "4a", 0.0192, 0.1787, 0], ["K", "4a", 0.1156, 0.4304, 0.4989], ["Zn", "4a", 0.2162, 0.0746, 0.4978], ["Cl", "4a", 0.0362, 0.9205, 0.9932], ["Cl", "4a", 0.1766, 0.6534, 0.7417], ["Cl", "4a", 0.1861, 0.4051, 0.9982], ["Cl", "4a", 0.1785, 0.6542, 0.2541]], "relaxed_in": "r²SCAN+rVV10", "starting_structure": "a calculated one from the Materials Project", "slab": {"atoms": 56, "thickness_A": 24.8, "surface_cell": {"a": 7.01, "b": 8.83, "gamma": 90.0}}}, "values": {"surface_energy_J_per_m2": 0.17, "ionisation_energy_eV": 6.65, "electron_affinity_eV": 1.52, "ionisation_energy_hse06_eV": 7.25, "electron_affinity_hse06_eV": 1.29, "gap_at_face_eV": 5.13, "tensile_surface_stress_averaged_over_directions_N_per_m": 0.0, "outer_atoms_move_out_from_slab_middle_A": {"K": -0.2}}, "ground_state": {"method": "r²SCAN+rVV10", "program": "dft", "energy_above_hull_meV_per_atom": 8, "magnetic_order": "none"}, "notes_on_the_results": {"notes": ["The remaining notes are on the crystal's structure and ground state.", "The crystal's structure is within 0.1 Å of space group Pnma.", "The crystal lies 8 meV per atom above another structure of this formula, in space group Pna2_1."]}, "run_times": {"this_property": ["The learned potential PET-OMat, first guess at the structure, which DFT may not use (28 atoms): 9 s on 4 vCPUs (AMD EPYC).", "The learned potential PET-OMat, screening and relaxations of candidate slabs, 5 runs: from 2.6 min (at most 128 atoms, 1 face) to 19 min (at most 128 atoms, 14 faces) on 16 vCPUs (AMD EPYC), summing to 37 min.", "r²SCAN+rVV10 relaxation in a fixed cell, 9 runs (6 k-points, cell with vacuum): from 19 s (28 atoms, 5 steps) to 2.9 min (84 atoms, 5 steps) on 16 vCPUs, summing to 11 min.", "r²SCAN+rVV10 single point, 13 runs: from 10 s (28 atoms, 24 k-points) to 50 s (84 atoms, 6 k-points, cell with vacuum) on 16 vCPUs, summing to 6.3 min.", "r²SCAN+rVV10 single point, 3 runs (28 atoms): from 33 s (4 k-points, cell with vacuum) to 35 s (18 k-points) on 4 vCPUs (Intel Xeon), summing to 1.7 min.", "r²SCAN+rVV10 single point with band energies, 4 runs (cell with vacuum): from 78 s (56 atoms, 9 k-points, bands at 20 k-points) to 3.1 min (84 atoms, 6 k-points, bands at 14 k-points) on 16 vCPUs, summing to 8.8 min.", "r²SCAN+rVV10 single point with band energies, 2 runs (28 atoms, bands at 1 k-point): 18 s (8 k-points) and 20 s (12 k-points) on 4 vCPUs (AMD EPYC).", "HSE06 single point (28 atoms, 8 k-points): 21 s on 32 vCPUs (AMD EPYC).", "HSE06 single point, 2 runs (cell with vacuum): 32 s (28 atoms, 4 k-points) and 76 s (56 atoms, 2 k-points) on 16 vCPUs (AMD EPYC).", "Together these used 18 vCPU-hours.", "These runs were for 6 cuts of its faces together."]}}